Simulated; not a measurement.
{"property": "formation energy and charge levels of a defect in a 2D semiconductor or insulator", "host": "monolayer phosphorene (black phosphorus)", "formula": "P", "defect": "the atoms of NH₂ on a site of P", "symbol": "NH₂_P", "series": ["Groups on a site of P, in monolayer phosphorene, with what is put in changing", "Monolayers with NH₂ on the site of an atom, with the host changing"], "method": "Plane-wave PAW DFT in our DFT code, on a free-standing monolayer that repeats only in its plane, with no symmetry and no vibrations. r²SCAN+rVV10 made 105 rough relaxations in a cell of 48 sites at one k-point, from different sites, remade bonds, random moves and net spins, and from the lowest neutral shapes among 120 relaxations in a learned potential. The search had no starts from the learned potential PET-MAD. In 3,051 other cases its starts gave a neutral form over 0.1 eV (4% of a typical gap) below the other first starts' in 1.0%, and such a form of another defect in 2.4%. That test covered only neutral states. r²SCAN+rVV10 relaxed the lowest few at each charge in the main cell of 144 sites at Γ, and HSE06, which has no dispersion here, relaxed the lowest few of those, and each charge's shape at the next. r²SCAN+rVV10 also tried HSE06's lowest. rev-vdW-DF2 relaxed only r²SCAN+rVV10's lowest, or failing that HSE06's. Each of these three functionals has its own lattice, which is held. Forces were brought under 0.025 eV/Å. The charges from −2 to +2 were tried. The screened hybrid is a single point on HSE06's structure. It is r²SCAN with a share of exact exchange that follows the sheet's calculated screening, from 7% at short range to 100% at long range. Spin–orbit coupling is only in the values that name it, which are single points with any moment along the normal. Each listed charge's lowest state in the main cell was tested by our DFT code's search for lower electronic states. A charged cell is corrected to a lone defect by our own form of the dielectric-slab correction (after Komsa and others, Phys. Rev. X 4, 031044), with r²SCAN+rVV10's static polarisabilities and the far atoms' potentials.", "lab_check_and_known_error": "This kind missed its lab check for levels, sites and ionisation energies, and passed it for the type of doping. The levels were measured by tunnelling in Mo and W dichalcogenides on substrates, while these sheets are free, and are themselves uncertain by 0.1 to 0.35 eV. With spin–orbit shifts added, HSE06's one-electron levels missed 21 measured depths by 0.30 eV on average (14% of the gap, against a mark of 10%), mostly by being shallower, and ordered 87% of clearly different pairs rightly. Its charge transition levels missed 12 by 0.29 eV (15%), the screened hybrid's by 0.27 (14%), and both ordered only 55% rightly. HSE06 had the measured type of doping in 24 of 26 cases, and the site, shape or spin in 10 of 14, some of them measured on thicker crystals, and two hosts' ionisation energies missed by 3% on average. Before doubtful measurements were set aside those were 25 of 29, 10 of 15 and, for three hosts, 6%. No formation energy was checked against a measurement. In r²SCAN+rVV10, and mostly in Mo and W dichalcogenides, a cell about twice as large moved formation energies and levels by 0.02 eV on average (under 1% of the mean energy or gap), though a shallow carrier's can move by 0.2. In that functional VASP repeated 49 formation energies to 0.02 eV on average (0.7% of their mean size), and 99 levels to under 0.01 eV (0.3% of the gap). In 59 cases from across this kind, a search with three times the starts found an HSE06 state that was over 0.1 eV lower (4% of a typical gap) at 10 of 195 charges, by up to 0.85 eV, though at none in a Mo or W dichalcogenide.", "definitions": "A defect counts as named while its guests stay near their sites and no other atom leaves its own by most of a bond. Other defects of the same atoms, such as swaps, weren't searched in full. Charge transition levels are thermodynamic, between the lowest shapes and spins found at each charge, and include the weakly screened energy of charging a sheet in vacuum. Of the band gaps, only the screened hybrid's and G₀W₀'s have that energy too, so a level just beyond another method's edge (a negative depth) can be inside a free sheet's gap. The screened hybrid's depths can be a few tenths of an eV too large, as its gap is mostly wider than G₀W₀'s and lacks spin–orbit coupling. A substrate or a dielectric would narrow the gap, and make donors and acceptors shallower. A carrier spreads over the cell if its mean weight on the outer half of the atoms is over 60% of that on all. A charge that is only such a carrier isn't counted, and a method that doesn't hold a charge has no value for its levels. A defect that is positive at mid-gap acts as a donor, and one that is negative as an acceptor, while a neutral one may still be a deep trap. There two charges are given where a level lies within 0.1 eV, and a neutral defect's spread carrier counts as given up. The screening length is 2π times the in-plane polarisability. One-electron levels are Kohn–Sham eigenvalues above that method's valence band, aligned by the far atoms with no charge correction. They're among the ten bands on either side of the last filled one, less those that spread over the cell. Without spin or spin–orbit coupling each holds two electrons. HSE06's solid reservoirs have r²SCAN+rVV10's cells, which are scaled to its own minimum unless they hold layers, chains or molecules. In a limit that is rich in one of the host's elements, the monolayer sets the other's, and no further compound is considered. A method in which the monolayer is unstable against its elements has no such limits. Heights count from the bent sheet, and nearest atoms are in Å from the defect's middle, with z along the normal. Moments are Hirshfeld's. A small v is a vacancy.", "notes": ["In HSE06 and r²SCAN+rVV10 neutral NH₂_P is metastable, since the same atoms are lower as another defect, which is described at the end. No barrier between them was calculated, and no other neutral value is of that form.", "In r²SCAN+rVV10 the level to the charge +2 lies well inside the valence band, and isn't listed.", "At the charge +1, r²SCAN+rVV10 didn't hold a further hole at the defect.", "In HSE06 the level to the charge -2 lies well inside the conduction band, and isn't listed."], "host_values": {"lattice_constants_Å": {"HSE06": [3.284, 4.583], "r²SCAN+rVV10": [3.288, 4.587], "rev-vdW-DF2": [3.309, 4.541]}, "bonds_in_HSE06_Å": {"P–P": [2.2, 2.23]}, "band_gap_eV": {"HSE06": 1.6, "screened hybrid": 2.15, "r²SCAN+rVV10": 1.03, "rev-vdW-DF2": 0.78, "r²SCAN+rVV10 with spin–orbit coupling": 1.03, "G₀W₀ from r²SCAN, on HSE06's structure": 2.18}, "valence_band_from_the_vacuum_eV": {"HSE06": -5.46, "screened hybrid": -5.76, "r²SCAN+rVV10": -5.2, "rev-vdW-DF2": -5.16, "r²SCAN+rVV10 with spin–orbit coupling": -5.2}, "static_screening_length_in_r²SCAN+rVV10_Å": 32.4}, "formation_energy_when_neutral_eV": {"caution": "Some of these results are doubtful; see the notes after them.", "from N₂ gas, H₂ gas and black P": {"HSE06": 0.38, "r²SCAN+rVV10": 0.25, "rev-vdW-DF2": 0.32}, "with P from the monolayer itself": {"HSE06": 0.39, "r²SCAN+rVV10": 0.34, "rev-vdW-DF2": 0.42}, "notes_on_the_results": {"caution": ["At the charge 0 the same atoms were 0.1 eV lower as another defect, in HSE06, which isn't counted."]}}, "charge_with_the_Fermi_level_at_mid_gap": {"HSE06": "0", "screened hybrid": "0", "r²SCAN+rVV10": "0", "rev-vdW-DF2": "0"}, "charges_stable_within_the_gap": {"HSE06": [0], "screened hybrid": [0]}, "charge_transition_levels": [{"transition": "(0/-1)", "caution": "Some of these results are doubtful; see the notes after them.", "from_the_vacuum_eV": {"HSE06": -3.44, "screened hybrid": -3.54, "r²SCAN+rVV10": -3.59, "r²SCAN+rVV10 with spin–orbit coupling": -3.59}, "above_the_valence_band_eV": {"HSE06": 2.02, "screened hybrid": 2.22, "r²SCAN+rVV10": 1.6, "r²SCAN+rVV10 with spin–orbit coupling": 1.6}, "below_the_conduction_band_eV": {"HSE06": -0.42, "screened hybrid": -0.07, "r²SCAN+rVV10": -0.57, "r²SCAN+rVV10 with spin–orbit coupling": -0.57}, "notes_on_the_results": {"caution": ["In HSE06 at the charge 0 the group has parted, so this level includes breaking its bond. At the charge -1 the carrier is lower when spread over the cell in HSE06 and r²SCAN+rVV10, where a higher state that holds it is counted. At the charge 0 the same atoms were 0.1 eV lower as another defect, in HSE06, which isn't counted."]}}], "agreement_of_the_methods": "HSE06, r²SCAN+rVV10 and rev-vdW-DF2 agree on the sign of the formation energy from the elements, and span 0.13 eV, or 34% of the largest. HSE06, screened hybrid, r²SCAN+rVV10 and rev-vdW-DF2 agree on its charge at mid-gap. From the vacuum, the 3 functionals' (0/-1) levels span 0.15 eV, or 9% of HSE06's gap.", "states": [{"charge": 0, "method": "HSE06", "net_spin_μB": 0, "structure": "One N lies 0.62 Å inwards and 0.40 Å sideways from a site of P, with 1 H at 1.01 Å and 2 P at 1.71 Å. From it, that site's other neighbours are 1 P at 3.34 Å. One H lies 0.66 Å beyond the sheet's outer plane of atoms, leaning from its nearest atom, with 1 P at 1.41 Å. One H lies 0.17 Å outwards and 0.63 Å sideways from a site of P, with 1 N at 1.01 Å. The sheet bends by 0.3 Å across the cell.", "Bader_charges_e": ["N -1.82", "H -0.48", "H +0.41"], "one_electron_levels_in_the_gap_eV": {"HSE06": [], "r²SCAN+rVV10 with spin–orbit coupling": []}, "nearest_atoms": ["N -0.52 -0.27 0.46", "H 0.69 1.06 1.87", "H -0.17 -0.79 1.26", "P 1.91 1.72 1.59", "P -0.32 -1.01 -1.07", "P -1.68 0.92 0.92", "P 3.21 -0.05 1.35", "P 1.58 2.14 -0.58", "P 1.40 -3.27 1.08", "P -3.48 -0.34 0.85", "P -1.68 2.09 -1.00", "P -1.85 -3.32 0.90", "P 1.45 -2.32 -0.93", "P -1.84 -2.62 -1.21"], "next_states_found": [{"higher_by_eV": {"HSE06": 0.15}, "net_spin_μB": 0, "structure": "One P lies 0.64 Å inwards and 0.76 Å sideways from a site of P, with 3 P at 2.21, 2.25 and 2.33 Å. One N lies 1.42 Å outwards and 1.29 Å sideways from a site of P, with 2 H at 1.01 Å and 1 P at 1.67 Å. From it, that site's other neighbours are 1 P at 4.31 Å. One H lies 1.91 Å beyond the sheet's outer plane of atoms, leaning from its nearest atom, with 1 N at 1.01 Å. One H lies 1.14 Å outwards and 0.44 Å sideways from a site of P, with 1 N at 1.01 Å. Those two sites are 2.21 Å apart, in one plane of atoms. The sheet bends by 0.5 Å across the cell."}]}, {"charge": -1, "method": "HSE06", "net_spin_μB": 1, "structure": "One N lies 1.30 Å outwards and 1.11 Å sideways from a site of P, with 2 H at 1.01 Å and 1 P at 1.68 Å. From it, that site's other neighbours are 2 P at 3.05 and 3.81 Å. One H lies 1.78 Å outwards and 1.25 Å sideways from a site of P, with 1 N at 1.01 Å. One H lies 0.85 Å outwards and 0.44 Å sideways from a site of P, with 1 N at 1.01 Å. Around a taken site of P, P–P has closed from 3.50 to 3.05 Å. The sheet bends by 0.3 Å across the cell.", "largest_moments_μB": ["P 0.29", "P 0.28", "P 0.10"], "Bader_charges_e": ["N -1.50", "H +0.41", "H +0.41"], "one_electron_levels_in_the_gap_eV": {"HSE06": ["0.77: up, filled, 98% on P", "0.04: down, filled, 99% on P", "0.11: down, filled, 99% on P"], "r²SCAN+rVV10 with spin–orbit coupling": ["0.66: filled"]}, "charge_correction_eV": 0.6, "nearest_atoms": ["N 0.38 0.07 2.55", "H -0.33 0.63 2.99", "H -0.05 -0.70 2.05", "P 1.54 1.00 1.76", "P -0.55 -1.36 -0.86", "P -2.06 0.68 0.82", "P 2.96 -0.62 1.34", "P 1.11 1.51 -0.46", "P -3.75 -0.64 0.89", "P 1.13 -2.78 -0.89", "P 1.14 -3.71 1.14"], "next_states_found": [{"higher_by_eV": {"HSE06": 0.25}, "net_spin_μB": 1, "structure": "One N lies 0.15 Å outwards and 0.83 Å sideways from a site of P, with 2 H at 1.02 Å and 1 P at 1.69 Å. From it, that site's other neighbours are 2 P at 3.04 and 3.20 Å. One H lies 0.50 Å outwards and 0.26 Å sideways from a site of P, with 1 N at 1.02 Å. One H lies 0.76 Å beyond the sheet's outer plane of atoms, leaning from its nearest atom, with 1 N at 1.01 Å. The sheet bends by 0.5 Å across the cell."}]}], "lowest_neutral_shapes_of_the_search": [{"method": "r²SCAN+rVV10, roughly, in the small cell", "above_the_lowest_eV": 0.0, "net_spin_μB": 0, "structure": "One N lies 0.67 Å inwards and 0.36 Å sideways from a site of P, with 1 H at 1.02 Å and 2 P at 1.73 Å. From it, that site's other neighbours are 1 P at 3.31 Å. One H lies 0.65 Å beyond the sheet's outer plane of atoms, leaning from its nearest atom, with 1 P at 1.41 Å. One H lies 0.13 Å outwards and 0.61 Å sideways from a site of P, with 1 N at 1.02 Å. The sheet bends by 0.2 Å across the cell."}, {"method": "r²SCAN+rVV10, roughly, in the small cell", "above_the_lowest_eV": 0.22, "net_spin_μB": 0, "structure": "One P lies 1.24 Å sideways from a site of P, with 1 N at 1.71 Å and 2 P at 2.23 and 2.31 Å. From it, that site's other neighbours are 1 P at 3.62 Å. One N lies 0.49 Å inwards and 0.45 Å sideways from a site of P, with 1 H at 1.02 Å and 2 P at 1.71 Å. From it, that site's other neighbours are 1 P at 3.07 Å. One H lies 0.27 Å outwards and 1.23 Å sideways from a site of P, with 1 P at 1.42 Å. One H lies 0.24 Å outwards and 1.11 Å sideways from a site of P, with 1 N at 1.02 Å. Those two sites are 2.20 Å apart, in one plane of atoms. The sheet bends by 0.2 Å across the cell."}, {"method": "r²SCAN+rVV10, roughly, in the small cell", "above_the_lowest_eV": 0.23, "net_spin_μB": 0, "structure": "One P lies 0.66 Å inwards and 0.73 Å sideways from a site of P, with 3 P at 2.19, 2.26 and 2.35 Å. One N lies 1.36 Å outwards and 1.27 Å sideways from a site of P, with 2 H at 1.01 Å and 1 P at 1.68 Å. From it, that site's other neighbours are 1 P at 4.20 Å. One H lies 1.79 Å beyond the sheet's outer plane of atoms, leaning from its nearest atom, with 1 N at 1.01 Å. One H lies 1.06 Å outwards and 0.59 Å sideways from a site of P, with 1 N at 1.01 Å. Those two sites are 2.20 Å apart, in one plane of atoms. The sheet bends by 0.4 Å across the cell."}, {"method": "r²SCAN+rVV10, roughly, in the small cell", "above_the_lowest_eV": 1.21, "net_spin_μB": 0, "structure": "One N lies 0.72 Å inwards and 0.34 Å sideways from a site of P, with 2 P at 1.63 and 1.65 Å. From it, that site's other neighbours are 1 P at 3.20 Å. One H lies 0.49 Å outwards and 1.28 Å sideways from a site of P, with 1 P at 1.41 Å. One H lies 0.91 Å beyond the sheet's outer plane of atoms, in line with a site of P on the sheet's far side along the normal, with 1 P at 1.41 Å. Around a taken site of P, P–P has closed from 3.51 to 2.96 Å. The sheet bends by 0.2 Å across the cell."}], "the_same_neutral_atoms_as_another_defect": {"lower_by_eV": {"HSE06": 0.09, "r²SCAN+rVV10": 0.09}, "method": "HSE06", "net_spin_μB": 0, "structure": "One N lies 0.61 Å inwards and 0.37 Å sideways from a site of P, with 1 H at 1.01 Å and 2 P at 1.71 and 1.73 Å. From it, that site's other neighbours are 1 P at 2.89 Å. One H lies 0.85 Å beyond the sheet's outer plane of atoms, leaning from its nearest atom, with 1 P at 1.42 Å. One H lies 0.20 Å outwards and 0.59 Å sideways from a site of P, with 1 N at 1.01 Å. The sheet bends by 0.3 Å across the cell."}, "run_times": ["r²SCAN+rVV10 single point in our DFT code (48 atoms): 12 s on 4 vCPUs (AMD EPYC).", "r²SCAN+rVV10 rough relaxations of the search, up to eight in turn, in our DFT code, 21 runs (50 atoms): 76 to 1,020 s each on 4 vCPUs (AMD EPYC 9755).", "relaxations with a learned potential, and not DFT (50 atoms): 4 s on one shared H100.", "r²SCAN+rVV10 single point in our DFT code, 5 runs (144 to 146 atoms): 41 to 218 s each on 16 vCPUs (AMD EPYC, AMD EPYC 9755).", "r²SCAN+rVV10 relaxation in our DFT code, 20 runs (146 atoms): 206 to 1,242 s each on 16 vCPUs (AMD EPYC 9755, Intel Xeon 6975P-C).", "HSE06 single point in our DFT code (144 atoms): 12 s on one H200.", "HSE06 relaxation in our DFT code, 11 runs (146 atoms): 17 to 47 s each on one H100.", "r²SCAN+rVV10 search for a lower electronic state in our DFT code, 3 runs (146 atoms): 361 to 578 s each on 16 vCPUs (AMD EPYC 9755, Intel Xeon 6975P-C).", "HSE06 search for a lower electronic state in our DFT code, 5 runs (146 atoms): 41 to 53 s each on one H100.", "screened hybrid single point in our DFT code (144 atoms): 36 s on one H200.", "screened hybrid single point with a search for a lower electronic state in our DFT code, 3 runs (146 atoms): 50 to 131 s each on one H100.", "rev-vdW-DF2 single point in our DFT code (144 atoms): 42 s on 16 vCPUs (AMD EPYC).", "rev-vdW-DF2 relaxation with a search for a lower electronic state in our DFT code, 3 runs (146 atoms): 244 to 962 s each on 16 vCPUs (AMD EPYC 9755, Intel Xeon 6975P-C).", "r²SCAN+rVV10 spin–orbit single point in our DFT code (144 atoms): 17 s on one H200.", "r²SCAN+rVV10 spin–orbit single point with a search for a lower electronic state in our DFT code, 3 runs (146 atoms): 13 to 35 s each on one H100.", "r²SCAN+rVV10 search for a lower electronic state in our DFT code, in which at least one calculation stopped for want of memory, 2 runs (146 atoms): 259 to 267 s each on 16 vCPUs (Intel Xeon 6975P-C).", "r²SCAN+rVV10 search for a lower electronic state in our DFT code, 2 runs (146 atoms): 14 to 21 s each on one H100."]}